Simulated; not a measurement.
{"step": "Al(CH3)2Cl* → Al(CH3)2* + Cl*", "covered_by": "acac*, 4 in the cell, or 2.5 a nm²", "abbreviations": {"acac": "acetylacetonate, C5H7O2"}, "face": "RuAl(100)", "about": "Part of a network of reactions for the thermal atomic layer deposition of RuAl on itself. The slab was cut from the crystal at rev-vdW-DF2's lattice (a = 2.993 Å), and is 8.8 Å thick, with its lowest 57% of atoms held and Al outermost. In rev-vdW-DF2 it had the lowest surface energy of 8 endings of 5 low-index faces that aren't polar, each in its smallest cell, at chemical potentials midway between those of the film's equilibria with its two neighbouring solids. In rev-vdW-DF2's tests of this slab with Cl, CO and an adatom, a finer k-mesh than the energies' moved an energy of adsorption by up to 0.02 eV (0.9%), a wider cell (where the site was the same) by 0.02 eV (0.9%), and more held layers by 0.02 eV (1.2%), where the percentages are of those energies' mean size.", "method": "Plane-wave PAW DFT in our DFT code. rev-vdW-DF2 made the structures and vibrations, from starts that learned potentials proposed, and r²SCAN+rVV10, optB88-vdW and RPBE are single points on those structures. optB88-vdW is close kin to rev-vdW-DF2, so their agreement shows little. RPBE has no dispersion, so it binds large fragments too weakly, to the slab and to each other. A star marks what is adsorbed. Energies are electronic, with no zero-point energy unless they say so. PET-MAD ran with D3 dispersion. The slab is Al72Ru54, with its lowest 72 atoms held, in a cell of 1.61 nm² by 27.5 Å, with a dipole correction. Its k-mesh is 2×2 shifted for structures and 3×3 for energies, which are extrapolated from a Gaussian smearing of 0.2 eV. Each energy had a search for lower electronic states. rev-vdW-DF2's also tested for a magnet, and the other methods have spin only where it found one. In a bond or a structure the slab's atoms are marked (s) and the layer's (l), and z is from the slab's highest atom under the layer alone. Atoms count as bonded within 1.22 times the sum of their covalent radii plus 0.1 Å, and hollows of different stacking aren't told apart. Wavenumbers are with the slab held still, so by the reduced mass the stretch of a bond to one of its atoms is too low, by up to about half where that atom is much the lighter. The layer is held still too, so the stretch of a heavy atom's bond to one of its light atoms can be several times too low. The layer's copies are spectators, and whatever the equation names is added to them. Every structure has that same count, which stay whole on the slab but are arranged anew, and its energy is taken against the layer alone, as its own search arranged it, which needn't be the lowest way. What is added can squeeze the spectators into the rest of a small cell, which can cost more than on a wide face at this coverage. Only a metal atom that is added, bare or in a complex, may bond to spectators, and not if one of its ligands is their like. Any other bond to one counts as another species, and so as another step. Whether such a layer would form, or last at a process's temperature, isn't tested here. Each reactant and product is at its lowest found, in a cell of its own with the whole layer. But Al(CH3)2Cl* was sought by landing the free molecule, so a lower form may lie behind a barrier. A path may pass through such a form, and the values still count from the given one.", "the_layer_alone_in_rev-vdW-DF2": {"copies_by_their_bonds": {"O to 1 Al (×2)": 3, "C to 1 Al; O to 1 Al (×2)": 1}}, "search": "The learned potential PET-MAD began 18 scans and 40 guesses with the bonds half made, tried tops in 80 further arrangements of the spectators, and refined the lowest. DFT tried 2 of its lowest paths, and a lower one may exist. Moves between sites, of the spectators too, are taken to be faster than the step.", "known_errors": ["Against 15 barriers of small molecules on Ru, Rh, Ir and NiAl, derived from measurements (three are those of functionals that match molecular beams, one of them RPBE), the mean absolute error was 0.41 eV (46% of the mean size) in rev-vdW-DF2, 0.50 (55%) in r²SCAN+rVV10, 0.35 (39%) in optB88-vdW and 0.16 (18%) in RPBE. On average rev-vdW-DF2 put the 7 from the gas 0.56 eV (77%) too low, the 5 splittings on the surface 0.29 eV (31%) too low and the 3 recombinations 0.28 eV (22%) too high. In rev-vdW-DF2, 29 differences between them of over 0.2 eV (0.87 on average) were 58% off, and 86% had the right sign. So rev-vdW-DF2 missed our pass mark (0.2 eV and 25%, with differences under 50% off and 85% right in sign). RPBE met it. Trends between faces are barely tested. No measured case had a halogen, a precursor or a large ligand, or was on Mo or a silicide.", "In all 26 whole reactions that were checked against tabulated enthalpies (of metal halides, carbonyls and RuO₄), all four methods put the way from the gaseous precursor to the film too far uphill, by a mean 1.6 to 1.9 eV a molecule (47% to 57% of the mean size). Their spread doesn't show this error, and how it's shared among the steps is unknown.", "That check is of clean faces. Among spectators only two values were checked, water's binding among O on Ru and CO's barrier to burning among O on Rh (with 0.44 of a layer, against the measured 0.5), and the mean absolute error was 0.18 eV (20% of the mean size) in rev-vdW-DF2, 0.33 (37%) in r²SCAN+rVV10, 0.18 (21%) in optB88-vdW and 0.27 (30%) in RPBE. These are too few for a pass.", "A lower arrangement may exist. A fragment that is no step's reactant has seldom had such a start.", "Of 161 random states and tops on covered faces, a search twice as long from another seed found one lower by over 0.1 eV for 29 (18%), by 1.12 eV at most, and only a higher one for 25. It found one for 1 of the 2 that had none.", "In 14 random cases with no spin in the narrower cells, VASP's r²SCAN+rVV10 gave the saddles' heights over their two ends within 0.008 eV of this program's on average (1.0% of their mean size), and 0.04 eV at worst."], "outcome": "The top is a saddle that was converged on DFT's forces, with a negative curvature along its mode. DFT relaxations from its two sides gave the structures before and after it. Those could stop at 0.05 eV/Å, so either may be a shelf and no true minimum.", "top_above_the_reactants_eV": {"covered": {"rev-vdW-DF2": 1.07, "r²SCAN+rVV10": 0.94, "optB88-vdW": 1.15, "RPBE": 0.87, "range": "0.28 eV, 28% of their mean size (0.21 eV without RPBE)"}, "clean": {"rev-vdW-DF2": 0.54, "r²SCAN+rVV10": 0.67, "optB88-vdW": 0.51, "RPBE": 0.46}}, "top_above_the_free_molecule_eV": {"covered": {"rev-vdW-DF2": -0.77, "r²SCAN+rVV10": -1.17, "optB88-vdW": -0.9, "RPBE": 0.72, "range": "1.89 eV, 212% of their mean size (0.40 eV without RPBE)", "signs": "differ, but only by RPBE's"}, "clean": {"rev-vdW-DF2": -1.24, "r²SCAN+rVV10": -1.28, "optB88-vdW": -1.28, "RPBE": -0.42}}, "rise_of_the_top_from_the_clean_face_eV": {"rev-vdW-DF2": 0.47, "r²SCAN+rVV10": 0.11, "optB88-vdW": 0.38, "RPBE": 1.14, "range": "1.03 eV, 196% of their mean size (0.36 eV without RPBE)", "signs": "agree"}, "rates": {"about": "By transition-state theory, at kT/h over the highest in free energy of the top and the two sides, with no tunnelling, diffusion or count of equivalent paths. Where two fragments meet, a constant is per site, and is to be multiplied by both coverages. The adsorbate's atoms vibrate harmonically on a rigid slab, with imaginary modes and those under 50 cm⁻¹ raised to that, which understates the entropy of what is loosely bound. They leave out the layer's own vibrations and the entropy of its arrangements. The products apart have no energy here, so no rise to them is counted.", "°C": [200, 300, 400], "forward": {"rev-vdW-DF2_zero_point_change_to_the_top_eV": 0.01, "rev-vdW-DF2_prefactor_over_the_top_at_300_°C_per_s": "6.9e+11", "log10_rate_constant_per_s": {"rev-vdW-DF2": [0.4, 2.4, 3.8], "r²SCAN+rVV10": [1.8, 3.6, 4.8], "optB88-vdW": [-0.5, 1.7, 3.2], "RPBE": [2.6, 4.2, 5.3], "range": [3.1, 2.5, 2.1], "range_without_RPBE": [2.3, 1.9, 1.6]}}, "from_the_gas": {"about": "Of an ideal gas that is trapped at every collision, and then either leaves or takes this step, on 15 sites a nm². It assumes a free way to where the path begins, which may be a ready hole in the layer, so the real chance may be orders of magnitude lower.", "collisions_per_site_and_s_at_10_Pa": [8400.0, 7600.0, 7000.0], "log10_chance_per_collision_if_the_way_in_is_free": {"rev-vdW-DF2": [-0.1, -0.9, -1.7], "r²SCAN+rVV10": [0.0, 0.0, 0.0], "optB88-vdW": [0.0, -0.2, -0.8], "RPBE": [-15.5, -13.9, -12.8], "range": [15.5, 13.9, 12.8], "range_without_RPBE": [0.1, 0.9, 1.7]}}}, "in_rev-vdW-DF2": {"apart": {"Al(CH3)2Cl*": "Cl to 1 Al; Al to a spectator's O", "Al(CH3)2*": "Al to 4 Al and 1 Ru; C to 1 Al; Al to a spectator's O"}, "along_the_path": {"before": {"eV_against_the_top_on_the_structures_mesh": -1.08, "parting_Al1–Cl10_Å": 2.33, "bonded": "Cl to 1 Al; Al to a spectator's O"}, "top": {"eV_against_the_top_on_the_structures_mesh": 0.0, "parting_Al1–Cl10_Å": 2.42, "bonded": "Al to 2 Al; C to 1 Al; Cl to 1 Al; Al to a spectator's O"}, "after": {"eV_against_the_top_on_the_structures_mesh": -0.41, "parting_Al1–Cl10_Å": 4.7, "bonded": "Al to 4 Al and 1 Ru; C to 1 Al; Cl to 1 Al; Al to a spectator's O"}}, "at_the_top": {"bonds_to_the_slab_Å": {"Al1–Al(s)": [2.96, 3.06], "C6–Al(s)": [2.46], "Cl10–Al(s)": [2.34]}, "own_bonds_Å": {"Al1–C2": 1.99, "Al1–C6": 2.02, "Al1–Cl10": 2.42}, "bader_charge_e": -0.28, "bader_charges_e": {"Al1": 2.17, "C2": -0.66, "C6": -0.85, "Cl10": -0.9}, "work_function_eV": {"the_layer_alone": 2.97, "with_it": 2.9}, "moment_of_the_cell_μB": 0.47, "wavenumbers_cm-1": "48 98 100 160 175 181 201 216 233 255 284 307 528 579 619 652 681 691 1176 1203 1376 1396 1408 1416 2900 2924 2953 2989 2992 3013", "to_the_nearest_spectators_Å": ["Al1–O(l) 1.93", "Cl10–H(l) 2.69", "H9–H(l) 3.19"], "structure_Å": "Al1 0.00 0.00 2.29; C2 0.05 0.56 4.20; H3 -0.79 0.05 4.71; H4 -0.07 1.63 4.39; H5 0.98 0.24 4.70; C6 0.04 -2.02 2.35; H7 -0.28 -2.90 1.77; H8 -0.58 -2.07 3.26; H9 1.10 -2.19 2.61; Cl10 -2.37 0.50 2.26; Al(s) 1.86 0.40 -0.10; Al(s) -0.30 -1.75 -0.07; Al(s) -2.46 0.40 -0.08; O(l) 1.82 0.37 1.78; H(l) -2.03 2.80 3.60; H(l) 2.35 -4.97 3.58"}}, "notes": ["Al(CH3)2Cl* is bound differently on the clean face (Al to 4 Al and 1 Ru; C to 1 Al; Cl to 1 Al), so the two faces' values are of unlike states.", "Some of the clean face's values are from a cell of another width.", "The two faces' tops are bound in unlike ways, so their difference includes a change of path."], "doubts": ["The barrier to getting through the layer from the gas has no estimate here, and may be what limits this step.", "Some of these results are doubtful; see the notes after them."], "notes_on_the_results": {"doubts": ["On a rigid slab the saddle has no imaginary mode, so its lowest one is left out of the rates."]}, "run_times": ["a search for a fragment's layers with the learned potential PET-MAD (266 atoms): 10,473 s on 16 vCPUs (AMD EPYC).", "anneals by molecular dynamics, and relaxations with a learned potential, and not DFT (182 atoms): 135 s on one shared H100.", "relaxations with a learned potential, and not DFT (182 atoms): 2 s on one shared H100.", "rev-vdW-DF2 relaxation of a slab in our DFT code, 4 runs (182 atoms): 1,372 to 1,521 s each on 16 vCPUs (AMD EPYC).", "rev-vdW-DF2 single point on a slab in our DFT code, with a search for lower electronic states, 4 runs (182 to 192 atoms): 48 to 1,594 s each on 16 vCPUs (AMD EPYC, Intel Xeon).", "a search for a fragment's poses with the learned potential PET-MAD (136 atoms): 870 s on 16 vCPUs (AMD EPYC).", "a search for a step's saddles with the learned potential PET-MAD, 2 runs (136 to 192 atoms): 2,545 to 5,644 s each on 16 vCPUs (AMD EPYC, Intel Xeon).", "a search for a fragment's poses among spectators with the learned potential PET-MAD (192 atoms): 2,043 s on 16 vCPUs (Intel Xeon).", "rev-vdW-DF2 search for a saddle and its ends in our DFT code, with the learned potential PET-MAD choosing the steps (192 atoms): 1,924 s on 16 vCPUs (AMD EPYC).", "r²SCAN+rVV10 single point on a slab in our DFT code, with a search for lower electronic states (182 atoms): 230 s on 16 vCPUs (AMD EPYC).", "optB88-vdW single point on a slab in our DFT code, with a search for lower electronic states (182 atoms): 203 s on 16 vCPUs (Intel Xeon).", "RPBE single point on a slab in our DFT code, with a search for lower electronic states (182 atoms): 90 s on 16 vCPUs (AMD EPYC).", "r²SCAN+rVV10 single point on a slab in our DFT code, with a search for lower electronic states (192 atoms): 691 s on 32 vCPUs (Intel Xeon).", "optB88-vdW single point on a slab in our DFT code, with a search for lower electronic states (192 atoms): 200 s on 32 vCPUs (AMD EPYC).", "RPBE single point on a slab in our DFT code, with a search for lower electronic states (192 atoms): 130 s on 32 vCPUs (AMD EPYC).", "rev-vdW-DF2 force constants of an adsorbate by finite differences in our DFT code, 2 runs (192 atoms): 801 to 2,115 s each on 16 vCPUs (AMD EPYC, Intel Xeon)."]}